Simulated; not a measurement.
{"formula": "Rb3MnF5", "space_group": "I4/mcm", "property": "pair of antisites", "of": {"defect": "Mn and Rb on each other's sites", "charge": 0}, "method": {"name": "r²SCAN+U (U = 1.7 eV on Mn) supercell, relaxed in a fixed cell", "program": "dft", "known_error": "It wasn't checked against measurement; in our tests larger cells changed it by up to 0.52 eV, and may change it by more where the two atoms aren't neighbours or leave their sites."}, "notes": ["Only the neutral defect was calculated, though in a crystal with a gap a charged one may cost less.", "An element's sites are numbered in the order in which the structure lists them.", "The remaining notes are on the crystal's structure and ground state.", "In our tests on five chlorides and bromides, the gap in r²SCAN with a U was up to 1.5 eV too narrow. We have tested no fluoride, whose gap may be several eV too narrow.", "r²SCAN+U can choose the wrong magnetic order, or give one to a crystal that really has none."], "structure": {"cell": {"a": 7.451, "c": 12.648}, "sites": [["Rb", "4a", 0, 0, 0.25], ["Rb", "8h", 0.1715, 0.6715, 0], ["Mn", "4b", 0, 0.5, 0.25], ["F", "4c", 0, 0, 0], ["F", "16l", 0.1462, 0.6462, 0.3473]], "relaxed_in": "r²SCAN+U (U = 1.7 eV on Mn)", "starting_structure": "a calculated one from the Open Quantum Materials Database"}, "values": {"energy_to_exchange_two_nearby_atoms_eV": null}, "ground_state": {"method": "r²SCAN+U", "program": "dft", "energy_above_hull_meV_per_atom": 84, "magnetic_order": "antiferromagnetic"}, "notes_on_the_results": {"notes": ["Its energy isn't settled. Of the 32 atoms over 5.3 Å away, it moves 2 by more than the 0.5 Å that is allowed. The largest such move is F's 0.83 Å, so the supercell may be too small for it, or the crystal unstable. In a supercell of 72 atoms that repeats every 10.5 Å, the calculation gave 0.64 eV for the exchange of Mn–Rb2 (3.64 Å). The swap is set against the supercell relaxed without it, which lies 0.02 eV under the undistorted crystal. A lone swap's energy in this crystal may be very different, so nothing here counts as a value. A learned potential (PET-OMat) gave DFT its first guess."]}, "run_times": {"this_property": ["The learned potential PET-OMat, relaxations of a supercell with an antisite pair (72 atoms, 2 defect positions): 1.9 min on 16 vCPUs (Intel Xeon).", "r²SCAN+U relaxation in a fixed cell, 3 runs (72 atoms, 4 k-points, spin-polarised): from 56 s (7 steps) to 1.8 min (10 steps) on 16 vCPUs, summing to 4.3 min.", "r²SCAN+U single point, 4 runs (72 atoms, spin-polarised): from 13 s (4 k-points) to 2.6 min (3×3×3 k-mesh) on 16 vCPUs, summing to 6.8 min.", "r²SCAN+U single point, 2 runs (18 atoms, spin-polarised): 22 s (16 k-points) and 68 s (108 k-points) on 4 vCPUs (Intel Xeon).", "Together these used 3.6 vCPU-hours.", "Its runs, timed or not, include those on the perfect crystal."]}}